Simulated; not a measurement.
{"molecule": "MoOCl(NEt2)", "what": "How chloro(diethylamido)oxomolybdenum ionises, takes up an electron and breaks into ions, in the gas", "formula": "C4H10ClMoNO", "ligands": {"NEt2": "diethylamido"}, "about": "Each species is calculated as one molecule in vacuum, in its lowest form found. Molecules are chosen to fill series, and some have never been made.", "series": ["The ions of MoOClX, in the gas", "Ions by the loss of O from MoOClX, in the gas", "Ions by the loss of Cl from MoOClX, in the gas", "Ions by the loss of X from MoOClX, in the gas"], "method": {"program": "PySCF 2.15.1, with density fitting. Our own code converges most of its orbitals, by direct minimisation, moves the atoms, and does some of its sums in a faster order.", "structures": "Relaxed in ωB97X-D3(BJ) and def2-TZVP (def2-SVP on C and H past 12 atoms), with core potentials beyond Kr, and with diffuse s and p functions for an anion. Differences of its forces gave the harmonic vibrations. Hirshfeld's charges and spins rest on spherical, spin-restricted Hartree–Fock atoms in their ground configurations, with fractional fillings.", "search": "A neutral's shapes, conformers and spins were searched with the learned potential OrbMol-v2, and then with DFT. Each ion was relaxed in its likely spins, first in def2-SVP, from the neutral's structure, from forms that the potential proposed and, with up to 8 atoms, from stretched and bent ones. It's the lowest form that any start reached, even if its bonds changed. Other isomers weren't searched for, and may lie lower.", "energies": "Differences of single points on those structures, with all electrons and scalar relativity (X2C), in x2c-TZVPPall with diffuse s, p and d functions (on H, x2c-TZVPall with a diffuse s). Each electronic state is the lowest found in ωB97X-D3(BJ), and the other methods start from it. Open shells are unrestricted, and so is a singlet where that was found to lower it. The main method is ωB97M-V, whose VV10 term is added after convergence, and B2GP-PLYP is a double hybrid. Each species has the spin that is lowest in ωB97M-V, unless all three other functionals put another lower. PBE0, and r²SCAN more so, tend to spread a hole or an extra electron too widely, which makes such ions too stable. An anion counts only if it holds its electron, in ωB97M-V and at its own structure, since the energy of one that doesn't depends on the basis.", "shared_terms": "Every method's value includes the same spin–orbit shift, from two-component X2C with Boettger's screening, in a split-valence basis, with 30% exact and 70% non-collinear Slater exchange, whose spin part is scaled where a transition metal's spin would otherwise change. In tests that scaling itself lowered a state by up to 0.14 eV (2% of an ionisation energy), and which states had it isn't recorded. The shift can also miss much of a degenerate level's lowering, which matters most in small radicals of heavy metals. Adiabatic values and thresholds are for 0 K, with the same unscaled zero-point energies. Vertical ones have none. An affinity is positive where the anion lies below the neutral.", "neutrals_whose_search_was_refined_in_PBE0-D3(BJ)_in_dft": ["MoOCl", "NEt2"]}, "checks_against_measurements": ["On 24 measured vertical ionisation energies of transition metals' compounds (d⁰ and d¹⁰ halides and oxides, metallocenes and two carbonyls), ωB97M-V is off by a mean of 0.22 eV (2.3%), which passes the limit of 5% that was set beforehand, as do its trends. It had no case like this one, so this counts as unchecked.", "On 23 measured adiabatic ionisation energies of transition metals' compounds (small oxides, carbonyls, Cp compounds and three monofluorides), ωB97M-V is off by a mean of 0.22 eV (2.9%), which passes the limit of 5% that was set beforehand, as do its trends. It had no case like this one, so this counts as unchecked.", "On 36 measured adiabatic electron affinities of transition metals' compounds (mostly oxides and carbonyls, with only two halides), ωB97M-V is off by a mean of 0.20 eV (9.8%), which passes the limit of 12% that was set beforehand, as do its trends. It had no case like this one, so this counts as unchecked.", "On 14 measured vertical detachment energies (two thirds of them of metal halides' closed-shell anions), ωB97M-V is off by a mean of 0.13 eV (2.7%), but that is too few to judge. It gave no value for 1 more. Its mean signed error is -2.0%, and its largest is 0.22 eV. Its differences between related molecules are 17% off, and 5 of the 5 that are clearly not zero have the right sign. The other methods' mean errors are PBE0-D3(BJ) 11.1% on 14, r²SCAN-D4 15.0% on 14, B2GP-PLYP-D3(BJ) 5.4% on 14, CCSD(T) 1.2% on 14.", "On 16 measured thresholds of dissociative ionisation (of halomethanes, three hydrides and three carbonyls), ωB97M-V is off by a mean of 0.25 eV (2.1%), which passes the limit of 3% that was set beforehand, as do its trends. It had no case like this one, so this counts as unchecked.", "Vertical affinities and the other thresholds have no check of their own."], "check_of_the_search": "120 of these molecules, of up to 25 atoms, were drawn at random and calculated again from other starts, with twice the search. Of 63 main-group ones, 59 kept their ionisation energies and adiabatic affinity within 0.05 eV (about 0.5% of an ionisation energy), and in 1 a value changed by over 0.2 eV or only one search found the ion. Of 57 with a transition metal, 54 kept their ionisation energies and adiabatic affinity within 0.05 eV (about 0.5% of an ionisation energy), and in none a value changed by over 0.2 eV or only one search found the ion.", "check_in_a_second_code": "Psi4 1.11 repeated ωB97M-V's single points for 56 small molecules drawn at random, from its own first guess and with no search for the electronic state. Of 99 adiabatic ionisation energies and affinities, 88 agree within 0.02 eV (about 0.2% of an ionisation energy, or 1% of an affinity), and 9 differ by over 0.1 eV. In 8 of those Psi4's total energies are the higher, as they would be if it stopped in a higher state. The median difference is 0.3 meV. ", "doubts": ["Some of these results are doubtful; see the notes after them."], "ionisation": {"vertical_ionisation_energy": {"eV": {"ωB97M-V": 7.92, "PBE0-D3(BJ)": 7.78, "r²SCAN-D4": 7.56, "B2GP-PLYP-D3(BJ)": 8.03}, "agreement": "They agree on its sign, and span 0.47 eV (6% of ωB97M-V's).", "of_which_eV": {"spin–orbit": 0.0}}, "adiabatic_ionisation_energy": {"eV": {"ωB97M-V": 7.36, "PBE0-D3(BJ)": 7.23, "r²SCAN-D4": 7.02, "B2GP-PLYP-D3(BJ)": 7.28}, "agreement": "They agree on its sign, and span 0.34 eV (5% of ωB97M-V's).", "of_which_eV": {"zero-point": 0.03, "spin–orbit": 0.0}}, "the_ion's_relaxation_from_the_neutral's_structure_in_ωB97M-V_eV": -0.6, "the_orbital_that_is_emptied_in_ωB97M-V": {"percent_on": {"Mo 4d": 42, "N 2p": 30, "O 2p": 8, "H 1s": 7, "Cl 3p": 5}, "rms_radius_Å": 1.9, "without_that_electron_it_is_a": "doublet"}}, "attachment": {"vertical_electron_affinity": {"eV": {"ωB97M-V": 1.09, "PBE0-D3(BJ)": 0.92, "r²SCAN-D4": 0.86, "B2GP-PLYP-D3(BJ)": 0.95}, "agreement": "They agree on its sign, and span 0.23 eV (21% of ωB97M-V's).", "of_which_eV": {"spin–orbit": 0.0}}, "adiabatic_electron_affinity": {"eV": {"ωB97M-V": 1.41, "PBE0-D3(BJ)": 1.18, "r²SCAN-D4": 1.15, "B2GP-PLYP-D3(BJ)": 1.27}, "agreement": "They agree on its sign, and span 0.26 eV (18% of ωB97M-V's).", "of_which_eV": {"zero-point": 0.05, "spin–orbit": 0.0}}, "anion's_vertical_detachment_energy": {"eV": {"ωB97M-V": 1.49, "PBE0-D3(BJ)": 1.27, "r²SCAN-D4": 1.21, "B2GP-PLYP-D3(BJ)": 1.32}, "agreement": "They agree on its sign, and span 0.28 eV (19% of ωB97M-V's).", "of_which_eV": {"spin–orbit": 0.0}}, "the_ion's_relaxation_from_the_neutral's_structure_in_ωB97M-V_eV": -0.27, "the_extra_electron's_orbital_in_the_relaxed_anion_in_ωB97M-V": {"percent_on": {"Mo 4d": 72, "Mo 5s": 22}, "rms_radius_Å": 1.6, "without_that_electron_it_is_a": "triplet"}}, "breaking": {"a_threshold_is": "The least energy that an electron has to bring, for two parts at rest in their lowest forms. An ion can appear later than that, since no barrier or rate of breaking is calculated, and attachment happens only at the molecule's resonances, which aren't calculated either. A negative threshold means that the step gives out energy. To break a bond into neutrals or an ion pair, an electron usually has to excite the molecule first, which can take several eV more than the energy given. Only the breaks that are listed were calculated, and another, such as one within a ligand or the loss of H2 or HX, may need less.", "breaks": [{"parts": [{"species": "MoCl(NEt2)", "name": "chloro(diethylamido)molybdenum", "spins": {"MoCl(NEt2)": "quintet", "MoCl(NEt2)⁺": "quartet", "MoCl(NEt2)⁻": "sextet"}, "in_ωB97M-V_eV": {"adiabatic ionisation energy, to MoCl(NEt2)⁺ (rearranged)": 6.61, "adiabatic electron affinity": 1.06}, "notes": ["MoCl(NEt2)⁺ has 1 new Mo–C contact at a bonding distance (2.58 Å).", "In the search's def2-SVP, the lowest form with the neutral's bonds is a sextet 1.5 eV higher, which may not be a minimum."]}, {"species": "O", "name": "oxygen atom", "spins": {"O": "triplet", "O⁺": "quartet", "O⁻": "doublet"}, "in_ωB97M-V_eV": {"adiabatic ionisation energy": 13.79, "adiabatic electron affinity": 1.47}}], "thresholds": [{"bond dissociation energy at 0 K": "MoOCl(NEt2) → MoCl(NEt2) + O", "eV": {"ωB97M-V": 6.44, "PBE0-D3(BJ)": 6.31, "r²SCAN-D4": 6.64, "B2GP-PLYP-D3(BJ)": 6.75}, "agreement": "They agree on its sign, and span 0.44 eV (7% of ωB97M-V's).", "of_which_eV": {"zero-point": -0.1, "spin–orbit": 0.0}}, {"dissociative ionisation": "e⁻ + MoOCl(NEt2) → MoCl(NEt2)⁺ (rearranged) + O + 2 e⁻", "eV": {"ωB97M-V": 13.05, "PBE0-D3(BJ)": 12.87, "r²SCAN-D4": 13.14, "B2GP-PLYP-D3(BJ)": 13.37}, "agreement": "They agree on its sign, and span 0.50 eV (4% of ωB97M-V's).", "of_which_eV": {"zero-point": -0.09, "spin–orbit": 0.0}, "dissociation_energy_of_MoOCl(NEt2)⁺_into_these_in_ωB97M-V_eV": 5.7}, {"dissociative ionisation": "e⁻ + MoOCl(NEt2) → MoCl(NEt2) + O⁺ + 2 e⁻", "eV": {"ωB97M-V": 20.23, "PBE0-D3(BJ)": 20.14, "r²SCAN-D4": 20.33, "B2GP-PLYP-D3(BJ)": 20.4}, "agreement": "They agree on its sign, and span 0.26 eV (1% of ωB97M-V's).", "of_which_eV": {"zero-point": -0.1, "spin–orbit": 0.01}, "dissociation_energy_of_MoOCl(NEt2)⁺_into_these_in_ωB97M-V_eV": 12.87}, {"dissociative attachment": "e⁻ + MoOCl(NEt2) → MoCl(NEt2)⁻ + O", "eV": {"ωB97M-V": 5.38, "PBE0-D3(BJ)": 5.25, "r²SCAN-D4": 5.62, "B2GP-PLYP-D3(BJ)": 5.75}, "agreement": "They agree on its sign, and span 0.50 eV (9% of ωB97M-V's).", "of_which_eV": {"zero-point": -0.18, "spin–orbit": 0.01}, "dissociation_energy_of_MoOCl(NEt2)⁻_into_these_in_ωB97M-V_eV": 6.79}, {"dissociative attachment": "e⁻ + MoOCl(NEt2) → MoCl(NEt2) + O⁻", "eV": {"ωB97M-V": 4.97, "PBE0-D3(BJ)": 4.95, "r²SCAN-D4": 5.15, "B2GP-PLYP-D3(BJ)": 5.37}, "agreement": "They agree on its sign, and span 0.42 eV (8% of ωB97M-V's).", "of_which_eV": {"zero-point": -0.1, "spin–orbit": 0.0}, "dissociation_energy_of_MoOCl(NEt2)⁻_into_these_in_ωB97M-V_eV": 6.38}, {"ion pair": "e⁻ + MoOCl(NEt2) → MoCl(NEt2)⁺ (rearranged) + O⁻ + e⁻", "eV": {"ωB97M-V": 11.58, "PBE0-D3(BJ)": 11.5, "r²SCAN-D4": 11.65, "B2GP-PLYP-D3(BJ)": 12.0}, "agreement": "They agree on its sign, and span 0.50 eV (4% of ωB97M-V's).", "of_which_eV": {"zero-point": -0.09, "spin–orbit": 0.0}}]}, {"parts": [{"species": "MoO(NEt2)", "name": "(diethylamido)oxomolybdenum", "spins": {"MoO(NEt2)": "quartet", "MoO(NEt2)⁺": "triplet", "MoO(NEt2)⁻": "triplet"}, "in_ωB97M-V_eV": {"adiabatic ionisation energy, to MoO(NEt2)⁺ (rearranged)": 6.64, "adiabatic electron affinity": 0.85}, "notes": ["MoO(NEt2)⁺ has 1 new Mo–C contact at a bonding distance (2.55 Å).", "In the search's def2-SVP, the lowest form with the neutral's bonds is a quintet 1.5 eV higher, which may not be a minimum."]}, {"species": "Cl", "name": "chlorine atom", "spins": {"Cl": "doublet", "Cl⁺": "triplet", "Cl⁻": "singlet"}, "in_ωB97M-V_eV": {"adiabatic ionisation energy": 12.99, "adiabatic electron affinity": 3.59}}], "thresholds": [{"bond dissociation energy at 0 K": "MoOCl(NEt2) → MoO(NEt2) + Cl", "eV": {"ωB97M-V": 4.49, "PBE0-D3(BJ)": 4.42, "r²SCAN-D4": 4.46, "B2GP-PLYP-D3(BJ)": 4.5}, "agreement": "They agree on its sign, and span 0.08 eV (2% of ωB97M-V's).", "of_which_eV": {"zero-point": -0.05, "spin–orbit": -0.04}}, {"dissociative ionisation": "e⁻ + MoOCl(NEt2) → MoO(NEt2)⁺ (rearranged) + Cl + 2 e⁻", "eV": {"ωB97M-V": 11.13, "PBE0-D3(BJ)": 11.12, "r²SCAN-D4": 11.23, "B2GP-PLYP-D3(BJ)": 11.1}, "agreement": "They agree on its sign, and span 0.13 eV (1% of ωB97M-V's).", "of_which_eV": {"zero-point": -0.04, "spin–orbit": -0.04}, "dissociation_energy_of_MoOCl(NEt2)⁺_into_these_in_ωB97M-V_eV": 3.77}, {"dissociative ionisation": "e⁻ + MoOCl(NEt2) → MoO(NEt2) + Cl⁺ + 2 e⁻", "eV": {"ωB97M-V": 17.47, "PBE0-D3(BJ)": 17.4, "r²SCAN-D4": 17.48, "B2GP-PLYP-D3(BJ)": 17.39}, "agreement": "They agree on its sign, and span 0.09 eV (1% of ωB97M-V's).", "of_which_eV": {"zero-point": -0.05, "spin–orbit": -0.01}, "dissociation_energy_of_MoOCl(NEt2)⁺_into_these_in_ωB97M-V_eV": 10.12}, {"dissociative attachment": "e⁻ + MoOCl(NEt2) → MoO(NEt2)⁻ + Cl", "eV": {"ωB97M-V": 3.64, "PBE0-D3(BJ)": 3.82, "r²SCAN-D4": 3.88, "B2GP-PLYP-D3(BJ)": 3.79}, "agreement": "They agree on its sign, and span 0.24 eV (7% of ωB97M-V's).", "of_which_eV": {"zero-point": -0.08, "spin–orbit": -0.04}, "dissociation_energy_of_MoOCl(NEt2)⁻_into_these_in_ωB97M-V_eV": 5.05}, {"dissociative attachment": "e⁻ + MoOCl(NEt2) → MoO(NEt2) + Cl⁻", "eV": {"ωB97M-V": 0.9, "PBE0-D3(BJ)": 0.9, "r²SCAN-D4": 0.89, "B2GP-PLYP-D3(BJ)": 0.99}, "agreement": "They agree on its sign, and span 0.10 eV (11% of ωB97M-V's).", "of_which_eV": {"zero-point": -0.05, "spin–orbit": 0.0}, "dissociation_energy_of_MoOCl(NEt2)⁻_into_these_in_ωB97M-V_eV": 2.31}, {"ion pair": "e⁻ + MoOCl(NEt2) → MoO(NEt2)⁺ (rearranged) + Cl⁻ + e⁻", "eV": {"ωB97M-V": 7.54, "PBE0-D3(BJ)": 7.6, "r²SCAN-D4": 7.66, "B2GP-PLYP-D3(BJ)": 7.59}, "agreement": "They agree on its sign, and span 0.12 eV (2% of ωB97M-V's).", "of_which_eV": {"zero-point": -0.04, "spin–orbit": 0.0}}]}, {"parts": [{"species": "MoOCl", "name": "chlorooxomolybdenum", "spins": {"MoOCl": "quartet", "MoOCl⁺": "triplet", "MoOCl⁻": "triplet"}, "in_ωB97M-V_eV": {"adiabatic ionisation energy": 8.26, "adiabatic electron affinity": 1.53}}, {"species": "NEt2", "name": "diethylaminyl radical", "spins": {"NEt2": "doublet", "NEt2⁺": "singlet", "NEt2⁻": "singlet"}, "in_ωB97M-V_eV": {"adiabatic ionisation energy, to NEt2⁺ (rearranged)": 5.09, "adiabatic electron affinity": 0.66}, "notes": ["NEt2⁺ has 1 stretched or broken C–H bond (1.97 Å) and 1 new N–H contact at a bonding distance (1.02 Å).", "In the search's def2-SVP, the lowest form with the neutral's bonds is a triplet 3.6 eV higher, which may not be a minimum."]}], "thresholds": [{"bond dissociation energy at 0 K": "MoOCl(NEt2) → MoOCl + NEt2", "eV": {"ωB97M-V": 3.33, "PBE0-D3(BJ)": 3.3, "r²SCAN-D4": 3.27, "B2GP-PLYP-D3(BJ)": 3.53}, "agreement": "They agree on its sign, and span 0.26 eV (8% of ωB97M-V's).", "of_which_eV": {"zero-point": -0.13, "spin–orbit": 0.0}}, {"dissociative ionisation": "e⁻ + MoOCl(NEt2) → MoOCl⁺ + NEt2 + 2 e⁻", "eV": {"ωB97M-V": 11.59, "PBE0-D3(BJ)": 11.63, "r²SCAN-D4": 11.64, "B2GP-PLYP-D3(BJ)": 11.74}, "agreement": "They agree on its sign, and span 0.15 eV (1% of ωB97M-V's).", "of_which_eV": {"zero-point": -0.12, "spin–orbit": 0.0}, "dissociation_energy_of_MoOCl(NEt2)⁺_into_these_in_ωB97M-V_eV": 4.24}, {"dissociative ionisation": "e⁻ + MoOCl(NEt2) → MoOCl + NEt2⁺ (rearranged) + 2 e⁻", "eV": {"ωB97M-V": 8.43, "PBE0-D3(BJ)": 8.47, "r²SCAN-D4": 8.53, "B2GP-PLYP-D3(BJ)": 8.59}, "agreement": "They agree on its sign, and span 0.16 eV (2% of ωB97M-V's).", "of_which_eV": {"zero-point": -0.01, "spin–orbit": 0.0}, "dissociation_energy_of_MoOCl(NEt2)⁺_into_these_in_ωB97M-V_eV": 1.07}, {"dissociative attachment": "e⁻ + MoOCl(NEt2) → MoOCl⁻ + NEt2", "eV": {"ωB97M-V": 1.81, "PBE0-D3(BJ)": 2.01, "r²SCAN-D4": 2.0, "B2GP-PLYP-D3(BJ)": 2.08}, "agreement": "They agree on its sign, and span 0.27 eV (15% of ωB97M-V's).", "of_which_eV": {"zero-point": -0.14, "spin–orbit": -0.01}, "dissociation_energy_of_MoOCl(NEt2)⁻_into_these_in_ωB97M-V_eV": 3.22}, {"dissociative attachment": "e⁻ + MoOCl(NEt2) → MoOCl + NEt2⁻", "eV": {"ωB97M-V": 2.67, "PBE0-D3(BJ)": 2.72, "r²SCAN-D4": 2.67, "B2GP-PLYP-D3(BJ)": 2.86}, "agreement": "They agree on its sign, and span 0.19 eV (7% of ωB97M-V's).", "of_which_eV": {"zero-point": -0.21, "spin–orbit": 0.0}, "dissociation_energy_of_MoOCl(NEt2)⁻_into_these_in_ωB97M-V_eV": 4.08}, {"ion pair": "e⁻ + MoOCl(NEt2) → MoOCl⁻ + NEt2⁺ (rearranged) + e⁻", "eV": {"ωB97M-V": 6.9, "PBE0-D3(BJ)": 7.18, "r²SCAN-D4": 7.26, "B2GP-PLYP-D3(BJ)": 7.15}, "agreement": "They agree on its sign, and span 0.36 eV (5% of ωB97M-V's).", "of_which_eV": {"zero-point": -0.02, "spin–orbit": -0.01}}]}], "notes": ["In ωB97M-V the lowest dissociative ionisation here is e⁻ + MoOCl(NEt2) → MoOCl + NEt2⁺ (rearranged) + 2 e⁻, at 8.43 eV. It's the lowest in the other methods too.", "Of the thresholds given, the lowest whose ion keeps its own bonds is e⁻ + MoOCl(NEt2) → MoOCl⁺ + NEt2 + 2 e⁻, at 11.59 eV.", "In ωB97M-V the lowest dissociative attachment here is e⁻ + MoOCl(NEt2) → MoO(NEt2) + Cl⁻, at 0.90 eV. It's the lowest in the other methods too."]}, "structures": [{"species": "MoOCl(NEt2)", "spin": "triplet", "⟨S²⟩_in_ωB97M-V": 2.01, "spins_relaxed": ["singlet", "triplet"], "electronic_energies_of_other_low_spins_over_this_one_eV": {"singlet": {"ωB97M-V": 0.07, "PBE0-D3(BJ)": 0.15, "r²SCAN-D4": 0.06, "B2GP-PLYP-D3(BJ)": 0.08, "note": "This is a mixture of spins (⟨S²⟩ is 0.43 in ωB97M-V), so the pure singlet's gap may differ much."}}, "starts_relaxed": {"by the learned potential": 66, "by DFT": 6}, "in_ωB97X-D3(BJ)": {"parts": [{"part": "Mo", "count": 1, "Hirshfeld_charge_e": 0.67, "Hirshfeld_spin": 1.77}, {"part": "O", "count": 1, "distances_Å": {"Mo–O": 1.661}, "Hirshfeld_charge_e": -0.35, "Hirshfeld_spin": -0.01}, {"part": "Cl", "count": 1, "distances_Å": {"Mo–Cl": 2.305}, "Hirshfeld_charge_e": -0.28, "Hirshfeld_spin": 0.09}, {"part": "NEt2", "count": 1, "distances_Å": {"Mo–N": 1.939}, "Hirshfeld_charge_e": -0.03, "Hirshfeld_spin": 0.15}], "angles_degrees": {"Cl–Mo–N": [116], "Cl–Mo–O": [118], "N–Mo–O": [120]}, "zero_point_energy_eV": 3.916, "atoms_Å": "Mo 0.000 0.000 0.000; O 0.931 0.127 -1.370; Cl -0.903 1.922 0.896; C -2.206 -1.512 1.406; C -0.888 -2.156 1.819; N 0.261 -1.483 1.222; C 1.535 -2.081 1.600; C 2.733 -1.332 1.038; H -2.272 -0.465 1.744; H -2.342 -1.541 0.308; H -3.058 -2.052 1.844; H -0.794 -2.131 2.921; H -0.883 -3.223 1.523; H 1.559 -3.135 1.262; H 1.594 -2.106 2.705; H 2.738 -1.346 -0.062; H 2.735 -0.280 1.370; H 3.669 -1.794 1.388"}}, {"species": "MoOCl(NEt2)⁺", "spin": "doublet", "⟨S²⟩_in_ωB97M-V": 0.77, "spins_relaxed": ["doublet", "quartet"], "starts_relaxed": {"by the learned potential": 64, "by DFT": 5}, "in_ωB97X-D3(BJ)": {"parts": [{"part": "Mo", "count": 1, "Hirshfeld_charge_e": 0.92, "Hirshfeld_spin": 1.04}, {"part": "O", "count": 1, "distances_Å": {"Mo–O": 1.632}, "Hirshfeld_charge_e": -0.22, "Hirshfeld_spin": -0.01}, {"part": "Cl", "count": 1, "distances_Å": {"Mo–Cl": 2.218}, "Hirshfeld_charge_e": -0.08, "Hirshfeld_spin": 0.03}, {"part": "NEt2", "count": 1, "distances_Å": {"Mo–N": 1.855}, "Hirshfeld_charge_e": 0.38, "Hirshfeld_spin": -0.06}], "angles_degrees": {"Cl–Mo–N": [123], "Cl–Mo–O": [119], "N–Mo–O": [114]}, "zero_point_energy_eV": 3.943, "atoms_Å": "Mo 0.000 0.000 0.000; O 1.232 0.924 -0.539; Cl -1.985 0.925 0.349; C -0.627 -2.254 2.910; C -0.605 -2.335 1.388; N 0.533 -1.596 0.780; C 1.858 -2.213 0.962; C 2.998 -1.457 0.310; H 0.248 -2.741 3.362; H -0.670 -1.208 3.249; H -1.524 -2.770 3.281; H -0.539 -3.373 1.026; H -1.544 -1.920 0.975; H 1.769 -3.234 0.553; H 2.018 -2.311 2.047; H 2.854 -1.353 -0.777; H 3.135 -0.458 0.749; H 3.929 -2.020 0.469"}}, {"species": "MoOCl(NEt2)⁻", "spin": "doublet", "⟨S²⟩_in_ωB97M-V": 0.76, "spins_relaxed": ["doublet", "quartet"], "electronic_energies_of_other_low_spins_over_this_one_eV": {"quartet": {"ωB97M-V": 0.24, "PBE0-D3(BJ)": 0.08, "r²SCAN-D4": 0.11, "B2GP-PLYP-D3(BJ)": 0.31}}, "starts_relaxed": {"by the learned potential": 64, "by DFT": 6}, "in_ωB97X-D3(BJ)": {"parts": [{"part": "Mo", "count": 1, "Hirshfeld_charge_e": 0.27, "Hirshfeld_spin": 0.89}, {"part": "O", "count": 1, "distances_Å": {"Mo–O": 1.68}, "Hirshfeld_charge_e": -0.46, "Hirshfeld_spin": -0.02}, {"part": "Cl", "count": 1, "distances_Å": {"Mo–Cl": 2.364}, "Hirshfeld_charge_e": -0.42, "Hirshfeld_spin": 0.06}, {"part": "NEt2", "count": 1, "distances_Å": {"Mo–N": 2.003}, "Hirshfeld_charge_e": -0.39, "Hirshfeld_spin": 0.06}], "angles_degrees": {"Cl–Mo–N": [116], "Cl–Mo–O": [121], "N–Mo–O": [123]}, "zero_point_energy_eV": 3.868, "atoms_Å": "Mo 0.000 0.000 0.000; O 1.266 0.768 -0.793; Cl -0.373 0.334 2.310; C -1.471 0.451 -2.896; C -1.954 -0.852 -2.267; N -1.393 -1.075 -0.956; C -1.880 -2.279 -0.310; C -1.322 -3.589 -0.879; H -0.376 0.445 -3.015; H -1.722 1.307 -2.252; H -1.933 0.599 -3.888; H -1.706 -1.685 -2.961; H -3.066 -0.838 -2.203; H -1.622 -2.230 0.763; H -2.994 -2.307 -0.356; H -1.589 -3.719 -1.941; H -0.223 -3.584 -0.800; H -1.714 -4.461 -0.325"}}], "notes_on_the_results": {"doubts": ["The singlet of MoOCl(NEt2) lies too close to its triplet to be sure of its spin.", "In the reference determinant of B2GP-PLYP-D3(BJ), MoOCl(NEt2)⁺ is a mixture of spins (⟨S²⟩ is 1.09, against 0.75 for a pure doublet), which makes B2GP-PLYP-D3(BJ) less sure.", "The quartet of MoCl(NEt2)⁻ lies too close to its sextet to be sure of its spin.", "In the reference determinant of B2GP-PLYP-D3(BJ), MoO(NEt2)⁻ is a mixture of spins (⟨S²⟩ is 2.20, against 2.00 for a pure triplet), which makes B2GP-PLYP-D3(BJ) less sure.", "The methods disagree on the spin of MoOCl⁻: the quintet is lower in PBE0-D3(BJ) and r²SCAN-D4, by up to 0.12 eV. The relaxed MoOCl⁻ is taken as the triplet in every method.", "In ωB97M-V, MoOCl(NEt2)⁺ at the neutral's structure is a mixture of spins (⟨S²⟩ is 1.03, against 0.75 for a pure doublet), and no energy is corrected for that."]}, "run_times": ["search over shapes, conformers and spins, with the learned potential OrbMol-v2, 3 runs (17 to 18 atoms): 82 to 115 s each on 4 vCPUs (AMD EPYC, Intel Xeon).", "ωB97X-D3(BJ) relaxations of a neutral species, with its vibrations, and its single points in four functionals and with spin–orbit coupling, and its ions at that structure, its Hartree–Fock orbitals and its dipole in small fields, in PySCF, 3 runs (17 to 18 atoms): 2,074 to 4,555 s each on 8 vCPUs (AMD EPYC).", "search over the ions' shapes, conformers and spins, with the learned potential OrbMol-v2, 5 runs (3 to 18 atoms): 30 to 224 s each on 4 vCPUs (AMD EPYC).", "ωB97X-D3(BJ) relaxations of a cation, with its vibrations, and its single points in four functionals and with spin–orbit coupling, in PySCF, 3 runs (17 to 18 atoms): 1,118 to 2,394 s each on 8 vCPUs (AMD EPYC).", "ωB97X-D3(BJ) relaxations of an anion, with its vibrations, and its single points in four functionals and with spin–orbit coupling, in PySCF, 3 runs (17 to 18 atoms): 2,414 to 3,401 s each on 8 vCPUs (AMD EPYC, Intel Xeon).", "ωB97X-D3(BJ) relaxations of a neutral species, with its vibrations, and its single points in four functionals and with spin–orbit coupling, and its ions at that structure, its Hartree–Fock orbitals and its dipole in small fields, in PySCF, 4 runs (1 to 15 atoms): 20 to 705 s each on 4 vCPUs (AMD EPYC).", "ωB97X-D3(BJ) relaxations of a cation, with its vibrations, and its single points in four functionals and with spin–orbit coupling, in PySCF, 4 runs (1 to 15 atoms): 7 to 439 s each on 4 vCPUs (AMD EPYC).", "ωB97X-D3(BJ) relaxations of an anion, with its vibrations, and its single points in four functionals and with spin–orbit coupling, in PySCF, 4 runs (1 to 15 atoms): 10 to 778 s each on 4 vCPUs (AMD EPYC)."]}